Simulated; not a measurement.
{"formula": "PbGaIBr4", "space_group": "C2/m", "property": "relaxed structure and formation energy", "method": {"name": "r²SCAN+rVV10", "program": "dft", "known_error": "On layered crystals in our tests, it missed measured formation enthalpies by 0.08 eV per atom and volumes by 1.9% on average. Its competing phases and elements may have used any of our builds. Put on one zero, their energies agreed within 0.13 meV per atom in nine of ten, but about one magnetic run in fifty ended in another state."}, "notes": ["The values with spin–orbit coupling rest on a further run, with no atom moved. All the others leave it out. In our tests on four compounds of Pb, formation energies lay 0.12 eV per atom below measured enthalpies on average without the coupling, and 0.03 below with it.", "The hull is built from a list of measured and predicted phases of these elements, in the same method. Most of those were relaxed by a learned potential and then loosely by DFT, which in a few left the potential's cell as it was.", "Without spin–orbit coupling, which lowers free atoms of Tl, Pb, Bi and Po, the cohesive energy is too high.", "A label such as Br1 counts that element's sites, in the structure's order.", "Our list of phases has no other structure of this formula, so none was compared.", "Without spin–orbit coupling, the gap in r²SCAN+rVV10 of a halide of Tl or Pb is typically about 10% too narrow.", "With spin–orbit coupling a gap in r²SCAN+rVV10 is usually too narrow, so it needn't be nearer the real one than the gap without."], "structure": {"cell": {"a": 13.024, "b": 9.305, "c": 9.374, "beta": 105.69}, "sites": [["Pb", "4i", 0.1737, 0, 0.0449], ["Ga", "4i", 0.362, 0, 0.7288], ["I", "4i", 0.0088, 0, 0.2289], ["Br", "4i", 0.3082, 0, 0.4763], ["Br", "4i", 0.456, 0, 0.1751], ["Br", "8j", 0.2257, 0.3071, 0.1798]], "relaxed_in": "r²SCAN+rVV10", "before_relaxation": {"source": "a calculated one from the Alexandria database", "space_group": "C2/m", "cell": {"a": 13.722, "b": 9.405, "c": 9.941, "beta": 103.28}, "sites": [["Pb", "4i", 0.1645, 0, 0.0276], ["Ga", "4i", 0.3491, 0, 0.7266], ["I", "4i", 0.0099, 0, 0.2174], ["Br", "4i", 0.2863, 0, 0.4915], ["Br", "4i", 0.4786, 0, 0.1972], ["Br", "8j", 0.2288, 0.3054, 0.171]]}}, "values": {"formation_energy_eV_per_atom": -0.849, "energy_above_hull_meV_per_atom": 70, "cohesive_energy_eV_per_atom": 2.78, "band_gap_eV": 2.91, "gap_is_direct": false, "least_direct_gap_eV": 3.0, "density_g_per_cm3": 4.39, "volume_Å3_per_atom": 39.06, "magnetic_order": "none", "formation_energy_with_spin_orbit_eV_per_atom": -0.813, "band_gap_with_spin_orbit_eV": 2.54, "least_direct_gap_with_spin_orbit_eV": 2.61, "dimensions_of_bonding": 2, "is_polar": false, "nearest_neighbours_Å": {"Ga–Br": 2.28, "Pb–I": 2.99}, "neighbours": {"Pb": "2 I at 2.99 and 3.10 Å and 5 Br (2 at 3.12, 2 at 3.30 and 1 at 3.55 Å) [1 more Br at 3.95 Å]", "Ga": "4 Br (1 at 2.28, 1 at 2.30 and 2 at 2.41 Å) [GaBr₄ tetrahedron, angles 97 to 114°]", "I": "2 Pb at 2.99 and 3.10 Å (92° apart)", "Br1": "1 Ga at 2.28 Å", "Br2": "1 Ga at 2.30 Å and 1 Pb at 3.55 Å (Ga–Br–Pb 177°)", "Br3": "1 Ga at 2.41 Å and 2 Pb at 3.12 and 3.30 Å"}, "lowest_mixture_of_other_formulas": [{"formula": "PbGa2Br8", "space_group": "C2/c", "share_of_atoms": 0.786, "formation_energy_eV_per_atom": -0.97, "structure_is_from": "Alexandria"}, {"formula": "PbI2", "space_group": "P6_3mc", "share_of_atoms": 0.214, "formation_energy_eV_per_atom": -0.732, "structure_is_from": "the Materials Project"}], "energy_above_that_mixture_meV_per_atom": 70}, "notes_on_the_results": {"notes": ["DFT reaches this structure both by itself and after a learned potential has taken the relaxation's first steps. No distortion of lower symmetry was looked for, except any that an order of spins or orbitals brings, so the crystal may be unstable against one.", "Through its 2 I and 5 Br, Pb shares edges with 3 Pb and 1 Ga, and corners with 3 Ga. Through its 4 Br, Ga shares an edge with 1 Pb, and corners with 3 Pb.", "The strongest bonds, judged by their lengths, form layers, and the shortest contact between those is Br–Br at 3.82 Å.", "The formation energy is relative to fcc Pb, α-Ga, solid I₂ and solid Br₂.", "No moments survive from a start with parallel spins.", "The band gap is indirect, from a point near k = (1, 0.31, −0.5) to the zone-boundary point k = (0, 0, 0.5). The least direct gap lies at a point near k = (0, 0.32, 0.5). Here k is in the reciprocal axes of the conventional cell."]}, "run_times": {"relaxation_and_ground_state": ["The learned potential PET-MAD, first guess at the structure, which DFT may not use (14 atoms): 12 s on 4 vCPUs (Intel Xeon).", "r²SCAN+rVV10 single point, 3 runs (14 atoms, 18 k-points): from 19 s to 26 s (spin-polarised) on 4 vCPUs (Intel Xeon), summing to 69 s.", "r²SCAN+rVV10 relaxation, 4 runs (14 atoms): from 9 s (18 k-points, 2 steps) to 12 s (72 k-points, 2 steps) on 16 vCPUs, summing to 42 s.", "r²SCAN+rVV10 single point with band energies, 3 runs (14 atoms, 18 k-points): from 8 s (bands at 15 k-points) to 12 s (bands at 60 k-points) on 16 vCPUs (Intel Xeon), summing to 30 s.", "r²SCAN+rVV10+SOC single point with band energies, 2 runs (14 atoms, 18 k-points): 10 s (bands at 11 k-points) and 22 s (with a search for the band edges over many further k-points) on 16 vCPUs.", "Together these used 33 vCPU-minutes."]}}